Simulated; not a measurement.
{"formula": "MgNi4O5(O2)2", "space_group": "P2/c", "property": "magnetic ground state among collinear orders", "method": {"name": "r²SCAN+U (U = 2.4 eV on Ni)", "program": "dft", "known_error": "On oxides and halides with a U in our tests, it told rightly whether a magnet has a net moment or is an antiferromagnet in 158 of 184, missed measured ordered moments by 0.3 μB on average, and gave an order to 10 of 11 that really have none. Its competing phases and elements may have used any of our builds. Put on one zero, their energies agreed within 0.13 meV per atom in nine of ten, but about one magnetic run in fifty ended in another state."}, "notes": ["The moments are spins alone, and a site's is that within a sphere whose radius is about 0.4 of its atom's shortest bond.", "A label such as Ni1 counts that element's sites, in the structure's order.", "In our tests on oxides, the gap in r²SCAN with a U missed measured ones by 0.5 eV on average, and was about as often too wide as too narrow."], "caution": "Some of these results are doubtful; see the notes after them.", "structure": {"cell": {"a": 7.898, "b": 5.373, "c": 11.303, "beta": 132.33}, "sites": [["Mg", "2e", 0, 0.2253, 0.25], ["Ni", "4g", 0.2081, 0.4841, 0.0436], ["Ni", "4g", 0.359, 0.3994, 0.8445], ["O", "2f", 0.5, 0.5448, 0.25], ["O", "4g", 0.0912, 0.4302, 0.1424], ["O", "4g", 0.1883, 0.1373, 0.967], ["O", "4g", 0.222, 0.115, 0.8675], ["O", "4g", 0.3117, 0.3754, 0.4544]], "relaxed_in": "r²SCAN+U (U = 2.4 eV on Ni)", "starting_structure": "a calculated one from the Alexandria database"}, "values": {"magnetic_order": "ferromagnetic", "kind_of_order_is_decided_in_this_method": true, "net_moment_μB_per_formula_unit": 8.0, "magnetisation_T": 0.53, "site_moments_μB": {"Ni1": 1.07, "Ni2": 1.6, "O1": 0.04, "O2": -0.04, "O3": 0.4, "O4": 0.35}, "list_of_orders": [{"order": "spins opposed in none of the Ni1–Ni1 pairs at 2.73 Å, all of the Ni1–Ni2 pairs at 2.79 Å, none of the Ni2–Ni2 pairs at 2.83 Å, none of the Ni1–Ni2 pairs at 3.64 Å, all of the Ni1–Ni1 pairs at 3.73 Å, all of the Ni2–Ni2 pairs at 4.00 Å and none at 4.93 Å", "energy_meV_per_magnetic_atom": -0.3}, {"order": "parallel spins", "energy_meV_per_magnetic_atom": 0}, {"order": "spins opposed in none of the Ni1–Ni1 pairs at 2.73 Å, none of the Ni1–Ni2 pairs at 2.79 Å, all of the Ni2–Ni2 pairs at 2.83 Å, none of the Ni1–Ni2 pairs at 3.64 Å, none of the Ni1–Ni1 pairs at 3.73 Å, none of the Ni2–Ni2 pairs at 4.00 Å and all at 4.93 Å", "energy_meV_per_magnetic_atom": 1.4}]}, "ground_state": {"method": "r²SCAN+U", "program": "dft", "energy_above_hull_meV_per_atom": 225}, "notes_on_the_results": {"notes": ["By their coarse meshes of k-points, the list's energies can be several meV off.", "In r²SCAN the crystal comes out antiferromagnetic instead.", "The crystal's relaxation moved far from the starting structure.", "The pairs that O bridges at over 140° are Ni–O–Ni at 3.75 Å (160°) and 3.99 Å (163°).", "This is the lowest state found from 70 collinear starts. The list's distances and energies, per Ni, are from rougher runs with fewer k-points, on one structure from earlier in the search, far from the final one. With the two compared states relaxed and with the full k-points, the best other state lies 15.0 meV per Ni higher. The gap depends on the magnetic order: on the k-points of the final runs in r²SCAN+U, an order with opposed spins at +15.0 meV per Ni has a gap about 0.8 eV wider than the given order's. The list leaves out further states, from +2.2 up.", "The electrons with a U may settle in several states, and this is the lowest that a search found in this cell."]}}